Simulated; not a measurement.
{"material": "Pm-3m BaMoO₃(100) on P-6m2 WN(10-12)", "family": "joints between two conductors", "design": {"substrate": "WN", "film": "BaMoO3", "fit": 1}, "method": "One abrupt interface between two stoichiometric slabs in vacuum, at 0 K, with the film strained to the substrate. Indices are on the axes of each space group's standard setting. Each crystal was relaxed beforehand in r²SCAN+rVV10 in VASP. The learned potential PET-MAD ranked its faces and endings, and with D3 chose the arrangement, and but for magnetic metals and some other magnets set the film's thinning and inner displacements and each slab's far face, which DFT holds as they are. r²SCAN+rVV10 in our DFT code (PAW, 480 eV, dipole correction) relaxed up to 6 Å on each side of the interface, and the same atoms of each slab alone, for up to three pairs of endings. The values are those of the pair with the highest work of separation less the cost of its two cuts, which is the potential's less what the bare slabs gain in DFT.", "check_against_measurements": {"summary": "The works were compared with published values for 30 pairs. The 6 pairs of solid elements, whose values rest on estimated surface energies, were 0.27 J/m² off (root mean square), but the 24 of a metal on a carbide, nitride or boride, mostly measured as liquid drops and then raised by 28% (the median by which the solid metals' calculated surface energies exceed their liquids' measured surface tensions), were 1.3 J/m² too high on average, and their differences hardly beat predicting none (1.15 against 1.26 J/m²). The work functions of 41 faces, nearly all of elements, were 0.31 eV off, and 0.11 eV too low on average. Works between other compounds, and the distance, are unchecked. About a fifth of the library was added after this comparison: most of its magnets, ordered alloys and semimetals, every crystal of over 24 atoms, and those with Pr, Nd or a noble gas.", "properties": {"work of separation": {"bar": "missed, with an error in a change of 1.18 J/m², against a bar of 0.45 and 1.44 for predicting no change", "least_change_taken_as_resolved": "1.45 J/m²"}, "contact potential": {"bar": "missed, with an error in a change of 0.41 eV, against a bar of 0.30 and 0.82 for predicting no change", "least_change_taken_as_resolved": "0.45 eV"}}}, "warnings": ["Nothing tests how far the two crystals would react in time, or whether this interface could be grown. Other faces, endings or oxygen contents can give very different values."], "substrate": {"formula": "WN", "space_group": "P-6m2", "lattice_lengths_A": [2.845, 2.845, 2.888], "face": "(10-12)", "cells_in_the_ending": 1, "outer_planes_before_relaxing": "W, N at 0.8 Å, W at 1.2 Å, N at 2.1 Å", "on_the_relaxed_bare_face": "each element's outermost atom lies at a depth of 0.0 Å for W and 0.7 Å for N", "bare_work_function_eV": 4.38}, "film": {"formula": "BaMoO3", "space_group": "Pm-3m", "lattice_lengths_A": [4.03, 4.03, 4.03], "face": "(100)", "cells_in_the_ending": 1, "outer_planes_before_relaxing": "MoO₂, BaO at 2.0 Å", "on_the_relaxed_bare_face": "each element's outermost atom lies at a depth of 0.0 Å for O, 0.1 Å for Mo and 1.9 Å for Ba", "note": "The lattice lengths are the unstrained crystal's, and the bare levels the strained film's.", "bare_work_function_eV": 3.23}, "fit": "2 cells of BaMoO₃(100) on 2 of WN(10-12), with [01-1] along [1-210], in 32.5 Å² and 70 atoms; the film is strained by +0.2% and −0.2% in the plane and +0.2% along its normal", "values": {"work_of_separation_J_per_m2": 3.86, "shortest_distance_across_A": 1.96, "contact_potential_eV": -1.14}, "standard_errors": {}, "definitions": {"work_of_separation_J_per_m2": "The energy to part the interface into two relaxed slabs, with the film still strained.", "shortest_distance_across_A": "The shortest distance between an atom of the substrate and one of the film.", "contact_potential_eV": "The film's work function less the substrate's, on the bare faces that join."}, "search": ["the learned potential PET-MAD, with D3's dispersion, relaxed 32 placings of 2 pairs of endings, and has a work of separation of 3.74 J/m² for this one", "WN ends, before relaxing and in one cell of its face, in W, N at 0.8 Å, W at 1.2 Å, N at 2.1 Å", "BaMoO₃ ends, before relaxing and in one cell of its face, in MoO₂, BaO at 2.0 Å"], "other_endings": [], "bonding": "shortest distance across 1.96 Å (O–W, the film's atom first); contacts within 1.17 times their covalent radii and 0.7 Å of both atoms' shortest: O–W 6.2 per nm² at 1.96 Å, Mo–N 3.1 per nm² at 2.57 Å, Mo–W 9.2 per nm² at 2.62–2.64 Å", "structure": {"cell_A": [[5.69, 0.0, 0.0], [0.0, 5.711, 0.0], [0.0, 0.0, 38.4]], "symbols": "N W N W N W N W N W N W N W N W N W N W N W N W N W N W N W N W N W N W N W N W Ba O Mo O O Ba O Mo O O Ba O Mo O O Ba O Mo O O Ba O Mo O O Ba O Mo O O", "substrate_atoms": 40, "positions_from_the_learned_potential_A": [[2.85, 4.77, 7.39], [1.43, 3.65, 8.13], [1.42, 1.55, 8.55], [0.0, 0.15, 9.18], [2.85, 3.66, 9.76], [1.43, 2.23, 10.53], [1.42, 0.12, 10.86], [0.0, 4.41, 11.73], [2.84, 2.23, 12.15], [1.42, 0.79, 12.97], [1.42, 4.36, 13.38], [0.0, 2.94, 14.21], [2.84, 0.8, 14.63], [1.42, 5.07, 15.43], [1.42, 2.92, 15.85], [5.69, 1.53, 16.73], [2.85, 5.1, 17.02], [1.42, 3.72, 17.92], [1.42, 1.65, 18.4], [0.01, 0.01, 19.1], [0.0, 4.77, 7.39], [4.27, 3.65, 8.13], [4.27, 1.55, 8.55], [2.85, 0.15, 9.18], [0.0, 3.66, 9.76], [4.27, 2.23, 10.53], [4.27, 0.12, 10.86], [2.85, 4.41, 11.73], [0.0, 2.23, 12.15], [4.27, 0.79, 12.97], [4.27, 4.36, 13.38], [2.84, 2.94, 14.21], [5.69, 0.8, 14.63], [4.27, 5.06, 15.43], [4.26, 2.9, 15.82], [2.84, 1.53, 16.73], [5.68, 5.1, 17.02], [4.27, 3.66, 17.92], [4.26, 1.56, 18.31], [2.84, 0.02, 19.1], [4.27, 1.38, 30.93], [4.27, 4.23, 31.01], [4.27, 4.24, 29.0], [0.0, 5.66, 29.02], [2.85, 5.66, 29.02], [4.27, 1.38, 26.96], [4.27, 4.24, 26.96], [4.27, 4.23, 24.96], [0.0, 5.66, 24.96], [2.85, 5.66, 24.97], [4.27, 1.36, 22.93], [4.27, 4.2, 22.98], [4.27, 4.11, 20.87], [5.68, 5.67, 21.05], [2.86, 5.66, 21.05], [1.43, 4.24, 30.93], [1.43, 1.38, 31.01], [1.43, 1.38, 29.0], [2.85, 2.81, 29.02], [0.0, 2.81, 29.02], [1.42, 4.23, 26.96], [1.43, 1.38, 26.96], [1.43, 1.39, 24.96], [2.85, 2.81, 24.97], [0.0, 2.81, 24.97], [1.42, 4.25, 22.92], [1.43, 1.4, 22.93], [1.43, 1.52, 20.85], [2.86, 2.81, 20.98], [5.68, 2.81, 20.99]], "relaxed_positions_A": [[2.85, 4.77, 7.39], [1.43, 3.65, 8.13], [1.42, 1.55, 8.55], [0.0, 0.15, 9.18], [2.85, 3.66, 9.76], [1.43, 2.23, 10.53], [1.42, 0.12, 10.86], [0.0, 4.41, 11.73], [2.84, 2.23, 12.15], [1.42, 0.79, 12.97], [1.42, 4.36, 13.38], [0.02, 2.94, 14.2], [2.84, 0.76, 14.65], [1.42, 5.05, 15.47], [1.42, 2.9, 15.86], [5.67, 1.51, 16.71], [2.87, 5.03, 17.11], [1.42, 3.68, 17.91], [1.42, 1.64, 18.37], [0.07, 0.04, 19.11], [0.0, 4.77, 7.39], [4.27, 3.65, 8.13], [4.27, 1.55, 8.55], [2.85, 0.15, 9.18], [0.0, 3.66, 9.76], [4.27, 2.23, 10.53], [4.27, 0.12, 10.86], [2.85, 4.41, 11.73], [0.0, 2.23, 12.15], [4.27, 0.79, 12.97], [4.27, 4.36, 13.38], [2.83, 2.94, 14.2], [5.69, 0.76, 14.65], [4.27, 5.02, 15.47], [4.27, 2.92, 15.78], [2.86, 1.51, 16.71], [5.66, 5.03, 17.11], [4.27, 3.64, 18.14], [4.27, 1.53, 18.31], [2.77, 0.04, 19.11], [4.27, 1.25, 30.98], [4.27, 4.1, 31.07], [4.27, 4.11, 29.06], [0.0, 5.53, 29.07], [2.85, 5.53, 29.07], [4.26, 1.25, 27.02], [4.27, 4.11, 27.02], [4.27, 4.1, 25.03], [0.0, 5.54, 25.04], [2.84, 5.54, 25.04], [4.27, 1.25, 22.98], [4.27, 4.09, 23.13], [4.27, 3.98, 20.73], [5.63, 5.54, 21.05], [2.9, 5.54, 21.05], [1.42, 4.11, 30.98], [1.42, 1.25, 31.07], [1.42, 1.25, 29.06], [2.85, 2.68, 29.07], [0.0, 2.68, 29.07], [1.42, 4.11, 27.02], [1.42, 1.25, 27.02], [1.42, 1.26, 25.06], [2.84, 2.68, 25.05], [0.0, 2.68, 25.05], [1.42, 4.15, 22.96], [1.42, 1.27, 23.0], [1.42, 1.4, 20.93], [2.86, 2.7, 21.05], [5.68, 2.7, 21.05]], "largest_force_eV_per_A": 0.053}, "run_times": ["structure search with the learned potential PET-MAD and D3 (70 atoms): 247 s on 16 vCPUs (AMD EPYC).", "r²SCAN+rVV10 relaxation of a slab in our DFT code, 2 runs (30 to 70 atoms): 80 to 1,480 s each on 16 vCPUs (AMD EPYC).", "r²SCAN+rVV10 single point of a slab in our DFT code, 2 runs (30 to 70 atoms): 89 to 730 s each on 16 vCPUs (AMD EPYC, Intel Xeon).", "r²SCAN+rVV10 relaxation of a slab in our DFT code (40 atoms): 66 s on 16 vCPUs (AMD EPYC).", "r²SCAN+rVV10 single point of a slab in our DFT code (40 atoms): 38 s on 16 vCPUs (AMD EPYC)."]}